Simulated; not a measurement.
{"formula": "V5Ru6Pt", "space_group": "Immm", "property": "Mössbauer parameters", "of": {"nucleus": "99Ru"}, "method": {"name": "r²SCAN", "program": "dft", "known_error": "In our tests its isomer shifts missed 11 measured ones by 0.06 mm/s on average, of a range of 1.9."}, "notes": ["The parameters are for atoms at rest. Velocities are for the γ ray of 89.4 keV. The coupling is eQVzz, for the excited level's tabulated quadrupole moment Q of +231 mb (Stone, IAEA, INDC(NDS)-0833, 2021). A site's number counts its element's sites in the structure's order.", "The isomer shift is against Ru metal, from the density at the nucleus by a straight line that is fitted to the measured shifts of 11 sites. Four of those are complex ions, which we calculated in salts of our own choice. We haven't compared this nucleus's calculated couplings with measured ones.", "Spin–orbit coupling is left out, which can move the gradients at and beside Pt. In our tests it moved some heavy elements' by next to nothing, and Bi's in Bi₂Se₃ by over half."], "values": {"sites": {"Ru1": {"isomer_shift_mm_per_s": -0.03, "quadrupole_coupling_mm_per_s": 0.29, "Vzz_1e21_V_per_m2": 3.69, "asymmetry": 0.35, "Vzz_axis": "along c"}, "Ru2": {"isomer_shift_mm_per_s": 0.02, "quadrupole_coupling_mm_per_s": -0.14, "Vzz_1e21_V_per_m2": -1.76, "asymmetry": 0.71, "Vzz_axis": "towards a neighbouring V"}}, "mean_isomer_shift_mm_per_s": 0.01}, "structure": {"cell": {"a": 4.087, "b": 6.54, "c": 12.195}, "sites": [["V", "2a", 0, 0, 0], ["V", "4i", 0, 0, 0.3552], ["V", "4j", 0.5, 0, 0.1828], ["Ru", "4h", 0, 0.2833, 0.5], ["Ru", "8l", 0, 0.227, 0.1703], ["Pt", "2d", 0.5, 0, 0.5]], "relaxed_in": "r²SCAN", "starting_structure": "a calculated one from the Alexandria database"}, "ground_state": {"method": "r²SCAN", "program": "dft", "energy_above_hull_meV_per_atom": 71, "magnetic_order": "none"}, "notes_on_the_results": {"notes": ["By Löwdin's projections, Ru1's d orbitals hold 7.36 electrons, and dxy + dx²−y² − (dxz + dyz)/2 − dz² is +0.03, with z along the axis of Vzz; Ru2's d orbitals hold 7.34 electrons, and dxy + dx²−y² − (dxz + dyz)/2 − dz² is 0.00, with z along the axis of Vzz. These counts move charge from anions to cations, so they compare only between sites with like neighbours, and to about 0.03 electron. A positive imbalance makes Vzz more positive, but uneven p orbitals, which aren't counted, often outweigh it."]}, "run_times": {"this_property": ["r²SCAN single point with electric field gradients (12 atoms, 1,152 k-points): 18 s on 16 vCPUs (AMD EPYC).", "r²SCAN single point with electric field gradients (12 atoms, 540 k-points): 53 s on 4 vCPUs (Intel Xeon).", "r²SCAN single point (12 atoms, 540 k-points): 76 s on 4 vCPUs (Intel Xeon).", "Together these used 13 vCPU-minutes."]}}